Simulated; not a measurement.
{"material": "amorphous Dy₀.₈Zr₀.₂O₁.₆ on 4H-SiC", "family": "amorphous insulators on GaN and silicon carbide", "design": {"channel": "4H-SiC", "host": "Dy", "guest": "Zr", "share": 0.2, "nitrogen": 0}, "what": "one cell of amorphous Dy₀.₈Zr₀.₂O₁.₆", "formula": "Dy32Zr8O64", "method": "Quenched from the melt with the learned potential PET-MAD, which also gave the vibrations, and relaxed with its cell in r²SCAN (our DFT code). The gap with vibrations is from one snapshot, so its difference from the gap at rest is noisy. A gap is at Γ. It passes over one filled level for every 20 anions, and up to as many empty ones that are spread over fewer than ten atoms. The optical permittivity is from r²SCAN in VASP.", "check_against_measurements": {"summary": "Barriers for holes were compared with 18 photoemission values from three groups, mostly of simple oxides on GaN. A change of insulator within one group's values was 0.63 eV off, against 1.03 eV for predicting no change, but among the metal oxides alone it was hardly better than predicting no change. Barriers for electrons failed the same check (1.6 eV off, no better than no change), and oxynitrides, the interface's own dipole and the other properties are unchecked.", "properties": {"barrier for holes": {"bar": "missed, with an error in a change of 0.63 eV, where 0.5 was allowed and predicting no change gives 1.03", "least_change_taken_as_resolved": "0.65 eV"}}, "failed": {"barrier for electrons": "an error in a change of 1.63 eV, against a bar of 0.50 and 1.60 for predicting no change"}}, "known_limit": "Against 12 measured cases on GaN and SiC, ten of this method's conduction edges were within about 0.8 eV, as often high as low. MgO's was about 3 eV too low, and that of an oxide of Al and Ti 1.5 eV too high. So a change in the barrier for electrons between insulators was no better than predicting none. Where our DFT code holds a lanthanide's 4f shell in the core, it uses pslibrary's PAW files with an added f projector. That projector was set by agreement with VASP, so a repeat in VASP isn't wholly independent.", "caveats": ["The learned potential treated Dy as Y. DFT has Dy with its 4f shell in the core, so the edges leave out any 4f levels.", "By our own rule, a cell is partly crystallised if its cations' strongest Bragg peak is over half a perfect crystal's. Glassy ones have 0.15 to 0.4 of it, and some lie between.", "The hybrid's gaps of these glasses can miss those of real films by about 2 eV either way. Silica's is 9.9 eV against a measured 8.9 (Afanas'ev and Stesmans, 2000), and MgO's barriers on GaN are 2.3 eV for holes and 0.1 for electrons, against a measured 1.2 and 2.8 (Supardan and colleagues, 2019)."], "quench_ps": 13.8, "partly_crystallised": false, "density_g_cm3": 7.851, "optical_permittivity_zz": 4.046, "gap_ev": {"r2scan": 4.285, "hse06": 5.287, "dielectric_dependent_pbe0": 6.0, "dielectric_dependent_pbe0_with_vibrations": 5.833}, "cations": {"Dy": {"anions_around": 6.656, "median_bond_angstrom": 2.305}, "Zr": {"anions_around": 5.875, "median_bond_angstrom": 2.102}}, "largest_force_left_ev_angstrom": 0.06, "structure_from_learned_potential": {"lattice_angstrom": [[11.409, 0.0, 0.0], [0.0, 11.409, 0.0], [0.0, 0.0, 11.409]], "sites_fractional": [["Dy", 0.9224, 0.1987, 0.077], ["O", 0.766, 0.8078, 0.4523], ["O", 0.4286, 0.153, 0.7127], ["Dy", 0.4071, 0.0309, 0.863], ["Zr", 0.2213, 0.4293, 0.2083], ["O", 0.8342, 0.0877, 0.917], ["O", 0.1133, 0.7427, 0.6005], ["Zr", 0.4617, 0.7962, 0.738], ["O", 0.2533, 0.1523, 0.4537], ["O", 0.3743, 0.0103, 0.0496], ["O", 0.7491, 0.2906, 0.0652], ["Zr", 0.4519, 0.5933, 0.5323], ["O", 0.6164, 0.6175, 0.4363], ["O", 0.9348, 0.222, 0.7022], ["Dy", 0.8633, 0.9268, 0.0412], ["Dy", 0.3892, 0.3356, 0.7845], ["Zr", 0.064, 0.6433, 0.1163], ["O", 0.5039, 0.6608, 0.8666], ["Dy", 0.1044, 0.1909, 0.3281], ["Dy", 0.3154, 0.3437, 0.4899], ["O", 0.9142, 0.2642, 0.2704], ["Dy", 0.8657, 0.1413, 0.5341], ["Dy", 0.945, 0.6677, 0.8351], ["O", 0.2363, 0.8563, 0.3157], ["O", 0.5551, 0.139, 0.9502], ["O", 0.6144, 0.5098, 0.0957], ["O", 0.4922, 0.4508, 0.6507], ["Dy", 0.3138, 0.6469, 0.9493], ["O", 0.1701, 0.3635, 0.365], ["O", 0.8385, 0.9935, 0.6509], ["O", 0.9923, 0.0434, 0.4104], ["O", 0.9808, 0.5439, 0.985], ["Dy", 0.9656, 0.8665, 0.5491], ["Dy", 0.6089, 0.7045, 0.0309], ["O", 0.1403, 0.5854, 0.2667], ["Zr", 0.8776, 0.4264, 0.3496], ["O", 0.3409, 0.932, 0.6804], ["O", 0.8942, 0.5393, 0.2049], ["Dy", 0.0708, 0.9268, 0.2609], ["Dy", 0.6216, 0.3559, 0.5133], ["O", 0.8872, 0.34, 0.5091], ["Dy", 0.8444, 0.7128, 0.2968], ["Dy", 0.7942, 0.4774, 0.0358], ["Dy", 0.1844, 0.8564, 0.7634], ["Zr", 0.7482, 0.6554, 0.5515], ["O", 0.6632, 0.7299, 0.2225], ["Dy", 0.1201, 0.4082, 0.9201], ["O", 0.181, 0.7636, 0.0753], ["O", 0.0169, 0.491, 0.7409], ["Dy", 0.1872, 0.5719, 0.6798], ["Dy", 0.3369, 0.8506, 0.1555], ["Dy", 0.6256, 0.5253, 0.7908], ["Dy", 0.2075, 0.1316, 0.0398], ["O", 0.0121, 0.7884, 0.379], ["O", 0.5723, 0.9502, 0.7388], ["O", 0.2752, 0.4873, 0.8314], ["O", 0.3557, 0.8309, 0.881], ["O", 0.9385, 0.8666, 0.8676], ["O", 0.4705, 0.4489, 0.4203], ["O", 0.6973, 0.1535, 0.4488], ["O", 0.7397, 0.4881, 0.6313], ["O", 0.3281, 0.2696, 0.9639], ["O", 0.5895, 0.6959, 0.6472], ["O", 0.679, 0.8809, 0.9792], ["O", 0.4777, 0.2178, 0.4901], ["O", 0.0214, 0.0363, 0.0983], ["O", 0.4299, 0.6869, 0.1112], ["Dy", 0.4994, 0.3147, 0.06], ["O", 0.7096, 0.3936, 0.3358], ["O", 0.1279, 0.2945, 0.1402], ["Zr", 0.8864, 0.3875, 0.6874], ["Zr", 0.5588, 0.0959, 0.5975], ["O", 0.4128, 0.6992, 0.3892], ["O", 0.5311, 0.1792, 0.2087], ["O", 0.8458, 0.7408, 0.6788], ["O", 0.0838, 0.9895, 0.6545], ["O", 0.0457, 0.2317, 0.9314], ["O", 0.7675, 0.0523, 0.1606], ["O", 0.871, 0.5818, 0.4426], ["O", 0.9472, 0.786, 0.1473], ["O", 0.4933, 0.9299, 0.2436], ["O", 0.1409, 0.6852, 0.8395], ["Dy", 0.4058, 0.0834, 0.3413], ["Dy", 0.7142, 0.2042, 0.2665], ["O", 0.2231, 0.077, 0.2302], ["O", 0.2011, 0.0475, 0.8521], ["O", 0.7556, 0.6326, 0.9124], ["O", 0.272, 0.5381, 0.5114], ["Dy", 0.5744, 0.8219, 0.379], ["O", 0.3925, 0.4176, 0.1921], ["Dy", 0.7018, 0.2254, 0.8641], ["Dy", 0.1958, 0.7038, 0.4172], ["Dy", 0.7554, 0.8895, 0.7798], ["Dy", 0.5225, 0.5578, 0.2598], ["O", 0.1961, 0.5224, 0.0551], ["O", 0.3506, 0.6885, 0.6597], ["O", 0.5562, 0.3729, 0.883], ["O", 0.6747, 0.223, 0.6674], ["Dy", 0.997, 0.0784, 0.8112], ["O", 0.798, 0.3981, 0.8426], ["O", 0.5074, 0.9773, 0.4777], ["Dy", 0.5826, 0.019, 0.0947], ["Dy", 0.2442, 0.1029, 0.6362], ["O", 0.2415, 0.3009, 0.6607]]}, "structure_after_r2scan": {"lattice_angstrom": [[11.102, -0.03, 0.018], [-0.03, 11.426, -0.002], [0.018, -0.002, 11.595]], "sites_fractional": [["Dy", 0.9189, 0.1971, 0.0805], ["O", 0.7675, 0.8061, 0.4533], ["O", 0.4312, 0.1511, 0.7118], ["Dy", 0.407, 0.0272, 0.8583], ["Zr", 0.2204, 0.4312, 0.2108], ["O", 0.8287, 0.0785, 0.9089], ["O", 0.1091, 0.7447, 0.6023], ["Zr", 0.4609, 0.7959, 0.7347], ["O", 0.2504, 0.154, 0.4493], ["O", 0.3747, 0.0061, 0.0446], ["O", 0.7428, 0.2887, 0.0593], ["Zr", 0.4527, 0.591, 0.5335], ["O", 0.6203, 0.6149, 0.4391], ["O", 0.945, 0.2232, 0.6972], ["Dy", 0.869, 0.9243, 0.0412], ["Dy", 0.3889, 0.3329, 0.7828], ["Zr", 0.0641, 0.6423, 0.1173], ["O", 0.5049, 0.6655, 0.866], ["Dy", 0.1053, 0.1889, 0.3207], ["Dy", 0.3117, 0.3437, 0.489], ["O", 0.9125, 0.2631, 0.269], ["Dy", 0.873, 0.1419, 0.5342], ["Dy", 0.9439, 0.6649, 0.8349], ["O", 0.2382, 0.8571, 0.3168], ["O", 0.5492, 0.1437, 0.9494], ["O", 0.6119, 0.5064, 0.0952], ["O", 0.4905, 0.4496, 0.6509], ["Dy", 0.3126, 0.6511, 0.9469], ["O", 0.161, 0.3643, 0.3637], ["O", 0.8268, 0.9969, 0.6463], ["O", 0.9926, 0.0439, 0.4078], ["O", 0.9838, 0.5437, 0.9858], ["Dy", 0.9612, 0.8672, 0.5495], ["Dy", 0.6089, 0.7024, 0.0343], ["O", 0.1424, 0.5895, 0.2676], ["Zr", 0.8811, 0.4252, 0.3498], ["O", 0.3387, 0.9308, 0.677], ["O", 0.8939, 0.5373, 0.2049], ["Dy", 0.0688, 0.9262, 0.2651], ["Dy", 0.6272, 0.3557, 0.5154], ["O", 0.8743, 0.3406, 0.5084], ["Dy", 0.8447, 0.7079, 0.3003], ["Dy", 0.7953, 0.4746, 0.034], ["Dy", 0.1773, 0.8583, 0.7631], ["Zr", 0.7512, 0.656, 0.5544], ["O", 0.6598, 0.7217, 0.2268], ["Dy", 0.1297, 0.403, 0.9285], ["O", 0.1794, 0.7643, 0.0714], ["O", 0.0124, 0.4955, 0.7401], ["Dy", 0.1865, 0.5715, 0.6809], ["Dy", 0.3365, 0.8522, 0.1557], ["Dy", 0.6243, 0.5277, 0.7911], ["Dy", 0.2098, 0.1305, 0.0401], ["O", 0.0117, 0.7896, 0.3826], ["O", 0.5722, 0.9505, 0.7407], ["O", 0.2771, 0.4879, 0.8302], ["O", 0.3506, 0.832, 0.8739], ["O", 0.9471, 0.8662, 0.8691], ["O", 0.4719, 0.4465, 0.4239], ["O", 0.6987, 0.1519, 0.4507], ["O", 0.7405, 0.4914, 0.6343], ["O", 0.3191, 0.2802, 0.9636], ["O", 0.5883, 0.6922, 0.6457], ["O", 0.6791, 0.8803, 0.9858], ["O", 0.478, 0.217, 0.4938], ["O", 0.0246, 0.0372, 0.1017], ["O", 0.4272, 0.6901, 0.1077], ["Dy", 0.5034, 0.3201, 0.0597], ["O", 0.707, 0.394, 0.3318], ["O", 0.1275, 0.2946, 0.1394], ["Zr", 0.8852, 0.3859, 0.688], ["Zr", 0.565, 0.0949, 0.596], ["O", 0.4129, 0.6965, 0.3902], ["O", 0.5292, 0.1798, 0.207], ["O", 0.8437, 0.7463, 0.6825], ["O", 0.079, 0.9942, 0.6523], ["O", 0.0427, 0.2296, 0.9349], ["O", 0.7725, 0.0575, 0.1564], ["O", 0.8748, 0.5787, 0.4432], ["O", 0.9463, 0.7865, 0.1534], ["O", 0.4977, 0.9324, 0.2432], ["O", 0.1426, 0.6849, 0.8373], ["Dy", 0.4084, 0.084, 0.3421], ["Dy", 0.7128, 0.2018, 0.2717], ["O", 0.2312, 0.0767, 0.2284], ["O", 0.2018, 0.0503, 0.8508], ["O", 0.7556, 0.6287, 0.9157], ["O", 0.2674, 0.5365, 0.5115], ["Dy", 0.572, 0.8205, 0.3792], ["O", 0.3946, 0.4145, 0.1986], ["Dy", 0.7001, 0.2253, 0.8619], ["Dy", 0.1959, 0.7043, 0.42], ["Dy", 0.7595, 0.8979, 0.7859], ["Dy", 0.531, 0.5518, 0.2664], ["O", 0.2012, 0.5231, 0.059], ["O", 0.3487, 0.6889, 0.6548], ["O", 0.5557, 0.3755, 0.8823], ["O", 0.6797, 0.2276, 0.6666], ["Dy", 0.0006, 0.0849, 0.8111], ["O", 0.7989, 0.3971, 0.8422], ["O", 0.5085, 0.9771, 0.4778], ["Dy", 0.5812, 0.023, 0.0914], ["Dy", 0.2464, 0.1014, 0.6293], ["O", 0.2402, 0.298, 0.6575]]}, "run_times": ["r²SCAN and HSE06 on the channel's crystal in our DFT code (8 atoms): 8 s on 16 vCPUs (Intel Xeon).", "melt, quench and vibrations of the glass with PET-MAD, 6 runs (104 atoms): 1,072 to 2,290 s each on 4 vCPUs (AMD EPYC, Intel Xeon).", "r²SCAN relaxation of the glass in our DFT code, 6 runs (104 atoms): 164 to 837 s each on 16 vCPUs (Intel Xeon).", "levels of the glass in our DFT code, once with HSE06 and twice with dielectric-dependent PBE0, 6 runs (104 atoms): 377 to 529 s each on 16 vCPUs (Intel Xeon).", "melt and quench of the insulator on the channel with PET-MAD, 10 runs (271 atoms): 1,021 to 1,527 s each on 16 vCPUs (AMD EPYC, Intel Xeon).", "r²SCAN relaxation of the stack in our DFT code, 10 runs (367 atoms): 317 to 722 s each on 16 vCPUs (Intel Xeon)."]}